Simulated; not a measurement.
{"formula": "YIr6B5", "space_group": "C2/m", "property": "plasma frequency and Fermi velocity", "method": {"name": "r²SCAN", "program": "The DFT code and BoltzTraP2 26.3.1", "known_error": "In our tests on 28 metals, its plasma frequencies missed the measured ones by 13% in the median and were mostly too high, most of all in the magnets Fe and FeSn, at 1.7 and 2.6 times the measured."}, "notes": ["BoltzTraP2 interpolated the bands from 433 irreducible k-points. The sums over the Fermi surface are at 300 K, without spin–orbit coupling. The plasma frequency is Drude's, unscreened. All electrons are taken to have one mean free path λ, which isn't calculated. Correlations that make electrons heavier are left out."], "structure": {"cell": {"a": 5.803, "b": 9.388, "c": 6.319, "beta": 117}, "sites": [["Y", "2a", 0, 0, 0], ["Ir", "4i", 0.3636, 0, 0.7394], ["Ir", "8j", 0.1261, 0.2541, 0.7478], ["B", "2d", 0, 0.5, 0.5], ["B", "4g", 0, 0.3205, 0], ["B", "4h", 0, 0.0951, 0.5]], "relaxed_in": "r²SCAN", "starting_structure": "a calculated one from the Alexandria database"}, "values": {"plasma_frequency_eV": 3.87, "rms_fermi_velocity_1e5_m_per_s": 5.68, "resistivity_times_mean_free_path_1e-16_ohm_m2": 19.6, "lowest_plasma_frequency_eV": 2.55, "highest_plasma_frequency_eV": 5.58, "resistivity_times_mean_free_path_along_best_axis_1e-16_ohm_m2": 10.2, "resistivity_times_mean_free_path_along_worst_axis_1e-16_ohm_m2": 38.9}, "ground_state": {"method": "r²SCAN", "program": "dft", "energy_above_hull_meV_per_atom": 27, "magnetic_order": "none"}, "notes_on_the_results": {"notes": ["The plasma frequency is 5.58 eV along a, 2.70 along b and 2.55 normal to the ab plane, with a root mean square of 3.87. On their own k-mesh, these sums have 0.23 states per eV and atom at the Fermi level.", "The resistivity times λ is 10.2 × 10⁻¹⁶ Ω m² along a, 34.3 along b and 38.9 normal to the ab plane, with a harmonic mean of 19.6."]}, "run_times": {"this_property": ["r²SCAN single point with band energies, 3 runs (12 atoms, 294 k-points): from 11 s (bands at 150 k-points) to 16 s (bands at 320 k-points) on 16 vCPUs (AMD EPYC), summing to 43 s.", "BoltzTraP2, band interpolation and Boltzmann transport, 2 runs (12 atoms, 3 bands): 6 s (150 irreducible k-points) and 6 s (433 irreducible k-points) on 4 vCPUs (AMD EPYC).", "Together these used 12 vCPU-minutes."]}}